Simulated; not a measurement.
{"formula": "Cu3Au", "space_group": "Pm-3m", "property": "the elastic constants, and the bulk, shear and Young's moduli", "method": {"name": "small strains, starting from the crystal as relaxed in vdW-DF2", "program": "VASP 6.6.1", "run_in": "vdW-DF2", "as_run": ["VASP strained the relaxed crystal, in vdW-DF2."], "in_general": "The cell is strained slightly along each independent direction, its atoms are relaxed, and the elastic constants are read from the stresses, in the ground state's own method and magnetic order. The moduli are Hill's means for a dense polycrystal at 0 K. They say how a perfect crystal gives at first, and nothing of when it yields or breaks. Our DFT code, VASP or ABINIT gives the forces and stresses, and our own scripts fit the constants to them. Outside our DFT code they also relax the atoms, and they correct VASP's stress for its cutoff.", "caveats": ["It also exists as a random alloy. This is the ordered form, which has the same cubic axes."]}, "notes": ["VASP strained the relaxed crystal, in vdW-DF2."], "structure": {"cell": {"a": 3.923}, "sites": [["Cu", "3c", 0, 0.5, 0.5], ["Au", "1a", 0, 0, 0]], "relaxed_in": "vdW-DF2", "starting_structure": "a measured one from the Crystallography Open Database"}, "values": {"bulk_modulus_in_GPa": 97, "shear_modulus_in_GPa": 23, "Young's_modulus_in_GPa": 65}, "notes_on_the_results": {"notes": ["Elastic constants in GPa (atoms relaxed under strains of about 2%): C₁₁ = 115, C₁₂ = 87.2, C₄₄ = 32.6.", "A polycrystal, by Hill's mean: bulk modulus 96.6 GPa, shear modulus 23.3 GPa, Young's modulus 64.7 GPa, Poisson's ratio 0.39."]}, "run_times": {"this_calculation": ["The learned potential PET-OMat, finite-difference Hessian to precondition DFT's relaxation, 2 runs (4 atoms): 1 s each on 4 vCPUs (AMD EPYC).", "VASP, vdW-DF2 relaxation in a fixed cell for the elastic constants, 2 runs (4 atoms, 19×19×19 k-mesh, 1 step): 5.4 to 6.0 min each on 16 vCPUs (Intel Xeon).", "Together these used 3.0 vCPU-hours."]}}